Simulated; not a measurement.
{"property": "capture of carriers at a defect's level", "host": "monoclinic HfO₂", "formula": "HfO2", "space_group": "P2_1/c", "defect": "Zr on a site of Hf next to an interstitial N", "symbol": "Zr_Hf–N_i", "level": "(-2/-3)", "series": ["Capture at the levels of Zr_Hf–N_i in monoclinic HfO₂", "Capture at the (-2/-3) level of Zr_Hf in monoclinic HfO₂, alone and with a neighbouring defect", "Capture at the (-2/-3) level of N_i in monoclinic HfO₂, alone and with a neighbouring defect"], "method": "Every value is calculated by DFT, and not measured, in our plane-wave PAW DFT code. Each is under its method's name: the screened hybrid HSE06; DD-r²SCAN, which is r²SCAN with a share of 1/ε∞ = 0.22 of unscreened exact exchange; the middle-range hybrid HISS; or plain r²SCAN, whose gap is too narrow. The cell has 144 sites, on r²SCAN's lattice, with one mean-value k-point and smooth cutoffs centred on 510 eV (HSE06 and HISS) and 540 eV (DD-r²SCAN and r²SCAN). Each charge's start came from a search of many sites, shapes and spins in r²SCAN and HSE06, on an earlier build. HSE06 relaxed those starts. To find two states that a downhill path joins, one charge's structure is then given the other charge and relaxed. Each method relaxed both states at those spins, and followed each along the line through the minima, with closed shells kept unpolarised. Lower electronic states were searched for at both minima's structures, and not at the other points. The points take a looser SCF tolerance than the default, which moved a test's energy by under 0.2 meV. Where the carrier leaves its orbital on the defect, the difference of the two curves is extended as a straight line. Levels have Kumagai and Oba's correction (Phys. Rev. B 89, 195205), and count from that method's own band edges. The ions beyond the cell are added, as a second vibration that a point charge displaces, to the relaxation energies, Huang–Rhys factors, light, barriers and cross-sections. Cross-sections follow Alkauskas, Yan and Van de Walle (Phys. Rev. B 90, 075202), on each method's anharmonic curves. All take HSE06's electron–phonon coupling with the bands within 26 meV of the edge, uncorrected for the cell's charge, and a point charge's Sommerfeld factor at HSE06's harmonic mean mass. That analysis is by our own code. There is no spin–orbit coupling, dispersion term, vibrational entropy or narrowing of the gap by vibrations.", "lab_check": {"result": "This kind missed most of the marks that were set before it was compared with measurements. Only its levels passed. The figures are HSE06's, mostly for Si, Ge and GaN, and no gate oxide or silicon nitride was checked.", "levels": "Passed in HSE06 and DD-r²SCAN, and missed in the other two. 55 of 57 were found, and missed by 0.13 eV on average (10% of the gap), and by up to 0.67. DD-r²SCAN's missed by 0.13, HISS's by 0.18 and r²SCAN's by 0.28. Differences within a host missed by 0.14 eV, which is 90% of their mean size, though those over 0.2 eV had the right sign in 93% of pairs. The only three in oxides (Ga₂O₃ and ZnO) were all about 0.4 eV too shallow (34 to 71% of their depth). HSE06's gaps of GaN and AlN are 8% too narrow, and the other hybrids' 5 to 16% too wide. Oxides' gaps may be further off.", "relaxation_energies": "Missed. 20 were too large by 0.17 eV on average (53% of the measured mean), as an offset and not a factor, and the other hybrids' were larger still. In GaN about 0.07 eV of that comes from how the measured ones are defined. Changes within a host were good to 28%, and those over 0.1 eV had the right sign in 96% of pairs. Ten phonon energies were 37% too low, largely as they leave out the ions beyond the cell.", "light": "Missed. All 16 energies were too low, by 0.45 eV on average (17%; DD-r²SCAN's missed by 12% and HISS's by 11%) and by up to 1.3 in ZnO, though changes over 0.2 eV within a host all had the right sign. Ten widths in GaN were within 11% on average, but their order was unreliable.", "cross_sections": "Missed badly. 30 of 44 got a value. The 16 that release under three times their relaxation energy were off by a median factor of 10, and by up to 10⁵. The other 14 were off by a median factor of about 6,000, and by up to 10¹⁰ or more, nearly all too low, as were all 7 at attractive centres.", "barriers": "Missed. The cross-sections' own had a value for only 11, which missed by 0.02 eV on average, or as much as their size. Of the 16 classical barriers on the curves, 8 were under 0.1 eV, and the rest were 0.12 to 2.3 eV. So a high barrier or a small cross-section here doesn't show that the real capture is slow."}, "known_error": "A random sample, of 69 levels of 25 defects, was repeated in HSE06 in a cell about twice as large, at one k-point. In gaps over 2 eV the levels moved by 0.3% of the gap on average, the relaxation energies by 1.5% of their mean and the barriers by 5% of theirs. In narrower gaps those were 1.3%, 7% and 27%, the last mostly in a few cases. Cross-sections typically moved under twofold, but at worst by over 10⁵ (in Ge). By the later, fuller set of those repeats, about one in nine distances between the minima, and one in seven Huang–Rhys factors, moved by 10% or more. Searching 26 crossings in all coordinates changed their barriers by about 20% of their mean, and lowered 5 by over 0.1 eV. In a small cell, VASP's HSE06 repeated 172 sums of the two relaxation energies to 0.3% of their mean in the wider gaps, and to 0.5% in the narrower. In one more it ended in another electronic state, and was 55% higher. A barrier that rests on an extended curve is rough. Searching 61 defects again, with three times the random moves, found a lower state at 7 of their 183 stable charges (4%).", "definitions": "Q is the mass-weighted distance along the straight line from the higher charge's minimum (x = 0) to the lower's (x = 1). A charge's relaxation energy is its energy at the other's structure above its own minimum. Its phonon energy is from the cell's curvature along Q about that minimum, and its Huang–Rhys factor counts the phonons in its relaxation. A barrier on the curves is the least classical energy at which the two states meet, with the carrier at its band's edge. Tunnelling or a crossing off the line can make a real activation energy far lower, and a repulsive centre's field adds to it. Marcus's is (released − λ)²/4λ, for the mean relaxation energy λ, where the two are within twofold. A capture is inverted if it releases more than the final charge's relaxation energy. Light's energies are vertical ones, between the level and that band's edge. They're given where they lie in the gap and both charges keep the carrier on the defect, and don't show that it glows. A width is at half height, for a Gaussian. It takes one vibration along the line for all those in the cell, and so is narrower than they would give wherever soft and stiff ones both take part. A cross-section is for direct capture by many phonons alone, into one final structure, and is the coefficient over √(3kT/m), with the density-of-states mass. It leaves out capture through excited or hydrogen-like states, other vibrations, Auger capture and light, so a real one can be far larger. The carrier is taken to be in its band, though many oxides trap holes by themselves. A host's atom between the sites, with an empty site beside it, has sometimes just swung aside by about 1 Å, with its bonds whole. A small v is a vacancy.", "notes_with_values_in_HSE06_unless_they_name_another_method": ["In this host HSE06 traps a hole with no defect, about 0.11 eV from its band's edge. So a defect binds one only by as much as its level is deeper than that.", "Some of these results are doubtful; see the notes after them."], "band_gap_eV": {"HSE06": 5.72, "DD-r²SCAN": 6.58, "HISS": 6.58, "r²SCAN": 4.59}, "level_above_valence_band_eV": {"HSE06": 2.98, "DD-r²SCAN": 3.51, "HISS": 3.62, "r²SCAN": 2.26}, "distance_between_the_minima_u½Å": {"HSE06": 5.93, "DD-r²SCAN": 5.91, "HISS": 5.93, "r²SCAN": 5.78}, "longest_move_of_an_atom_Å": {"HSE06": 0.45, "DD-r²SCAN": 0.45, "HISS": 0.45, "r²SCAN": 0.44}, "part_of_each_relaxation_energy_from_ions_beyond_the_cell_eV": 0.28, "states": [{"charge": -2, "net_spin_μB": 1, "structure_in_HSE06": "One O lies between the sites, with 3 Hf at 2.13 to 2.25 Å, 1 N at 2.16 Å and 4 O at 2.43 to 2.60 Å. One N lies 0.83 Å from a 3-fold site of O, with 3 Hf at 2.09 to 2.12 Å, 6 O at 2.16 to 2.69 Å and 1 Zr at 2.90 Å. One Zr lies on a 7-fold site of Hf, with 7 O at 2.04 to 2.29 Å and 1 N at 2.90 Å.", "relaxation_energy_eV": {"HSE06": 1.74, "DD-r²SCAN": 1.83, "HISS": 1.93, "r²SCAN": 1.51}, "phonon_energy_meV": {"HSE06": 24, "DD-r²SCAN": 24, "HISS": 25, "r²SCAN": 23}, "Huang_Rhys_factor": {"HSE06": 64.0, "DD-r²SCAN": 67.0, "HISS": 70.0, "r²SCAN": 56.0}}, {"charge": -3, "net_spin_μB": 0, "structure_in_HSE06": "One O lies between the sites, with 3 Hf at 2.06 to 2.23 Å, 4 O at 2.40 to 2.59 Å and 1 N at 2.46 Å. One N lies between the sites, with 3 Hf at 2.12 to 2.17 Å, 1 Zr at 2.18 Å and 6 O at 2.45 to 2.74 Å. One Zr lies 0.50 Å from a 7-fold site of Hf, with 7 O at 2.03 to 2.70 Å and 1 N at 2.18 Å. A 3-fold site of O is empty, 1.37 Å from the O, 1.13 Å from the N and 3.25 Å from the Zr.", "relaxation_energy_eV": {"HSE06": 1.88, "DD-r²SCAN": 1.9, "HISS": 1.97, "r²SCAN": 1.74}, "phonon_energy_meV": {"HSE06": 26, "DD-r²SCAN": 26, "HISS": 27, "r²SCAN": 25}, "Huang_Rhys_factor": {"HSE06": 64.0, "DD-r²SCAN": 65.0, "HISS": 67.0, "r²SCAN": 61.0}}], "electron_capture": {"reaction": "Zr_Hf–N_i(-2) + e⁻ → Zr_Hf–N_i(-3)", "centre": "repulsive", "energy_released_eV": {"HSE06": 2.74, "DD-r²SCAN": 3.07, "HISS": 2.96, "r²SCAN": 2.33}, "barrier_on_the_curves_eV": {"r²SCAN": 0.09}, "Marcus's_barrier_eV": {"HSE06": 0.12, "DD-r²SCAN": 0.19, "HISS": 0.13, "r²SCAN": 0.08}, "emitted_light_eV": {"HSE06": 0.87, "DD-r²SCAN": 1.17, "HISS": 0.99, "r²SCAN": 0.58}, "its_width_at_0_K_eV": {"HSE06": 0.5, "DD-r²SCAN": 0.5, "HISS": 0.51}, "absorbed_light_that_frees_the_carrier_eV": {"HSE06": 4.48, "DD-r²SCAN": 4.9, "HISS": 4.89, "r²SCAN": 3.84}, "doubts_on_the_cross_section": "The coupling along the line is very weak, as it is where symmetry forbids it, so other vibrations, or a band just past the edge, may carry the capture. In r²SCAN the curves cross close to the minimum at which the coupling was taken, where a coupling that is linear in the move vanishes, so the cross-section may be off tenfold or more, mostly by being too small.", "direct_multiphonon_cross_section_at_300_K_cm²": {"HSE06": 1.3e-23, "DD-r²SCAN": "under 1e-24", "HISS": 4.6e-24, "r²SCAN": 1.1e-22}, "in_HSE06": {"coupling_eV_per_u½Å": 0.0023, "coupling_taken_at": "Zr_Hf–N_i(-2)", "Sommerfeld_factor_at_300_K": 0.00016, "coefficient_at_300_K_cm³_per_s": 1.2e-16, "cross_section_cm²": {"150 K": "under 1e-24", "450 K": 1.3e-22}, "its_activation_energy_near_300_K_eV": 0.15}}, "hole_capture": {"reaction": "Zr_Hf–N_i(-3) + h⁺ → Zr_Hf–N_i(-2)", "centre": "attractive", "energy_released_eV": {"HSE06": 2.98, "DD-r²SCAN": 3.51, "HISS": 3.62, "r²SCAN": 2.26}, "barrier_rests_on_an_extended_curve_in": "HSE06, DD-r²SCAN, HISS and r²SCAN", "Marcus's_barrier_eV": {"HSE06": 0.19, "DD-r²SCAN": 0.36, "HISS": 0.36, "r²SCAN": 0.06}, "emitted_light_eV": {"HSE06": 1.24, "DD-r²SCAN": 1.68, "HISS": 1.69, "r²SCAN": 0.75}, "absorbed_light_that_frees_the_carrier_eV": {"HSE06": 4.85, "DD-r²SCAN": 5.41, "HISS": 5.59, "r²SCAN": 4.0}, "doubts_on_the_cross_section": "The coupling along the line is very weak, as it is where symmetry forbids it, so other vibrations, or a band just past the edge, may carry the capture. An attractive centre often captures much faster through its hydrogen-like states.", "direct_multiphonon_cross_section_at_300_K_cm²": {"HSE06": 1.8e-18, "DD-r²SCAN": 5e-21, "HISS": 6.7e-21, "r²SCAN": 2.8e-16}, "its_range_among_the_hybrids_in_decades": 2.6, "in_HSE06": {"coupling_eV_per_u½Å": 0.0009, "coupling_taken_at": "Zr_Hf–N_i(-2)", "Sommerfeld_factor_at_300_K": 45.0, "coefficient_at_300_K_cm³_per_s": 1.2e-11, "cross_section_cm²": {"150 K": 7.6e-19, "450 K": 4.7e-18}, "its_activation_energy_near_300_K_eV": 0.05}}, "agreement_between_methods": {"the_level_lies": {"in the gap's upper half": "HSE06, DD-r²SCAN and HISS", "in the gap's lower half": "r²SCAN"}, "the_lower_barrier_on_the_curves_is": {"the electron's": "HSE06, DD-r²SCAN and HISS", "neither, within 0.05 eV or both too high": "r²SCAN"}, "the_electron's_capture_is": {"inverted": "HSE06, DD-r²SCAN, HISS and r²SCAN"}, "the_hole's_capture_is": {"inverted": "HSE06, DD-r²SCAN, HISS and r²SCAN"}, "range_of_λ_among_the_hybrids_as_percent_of_its_mean": 8}, "atoms_in_HSE06": {"orbital_that_takes_the_carrier": "By Löwdin's projections at x = 0.5 and one k-point, which can make like atoms differ, it has 52% on N1 (mostly p), 13% on O1 (mostly p), 7% on Zr1 (mostly d) and 7% on O3 (mostly p), and 1% on the half of the atoms that is furthest from the defect.", "bonds_and_near_distances_that_change_most_Å_from_-2_to_-3": ["N1–Zr1 2.904 → 2.185", "O6–Zr1 2.182 → 2.698", "O1–N1 2.16 → 2.46", "O8–Zr1 2.290 → 2.469", "Hf2–O10 2.403 → 2.557", "O7–Zr1 2.269 → 2.407", "Hf2–O9 2.469 → 2.560"], "columns": "atom | place at x = 0, in Å from the defect's middle | move to x = 1, in Å | moments at x = 0 and 1, in μB | Bader charges likewise", "nearest_atoms": ["O1 | -1.11 -1.18 1.74 | 0.01 0.01 0.02 | 0.17 0.00 | -1.27 -1.34", "N1 | -0.36 -0.07 0.04 | 0.11 0.19 -0.21 | 0.60 0.00 | -1.29 -1.71", "Zr1 | 1.47 1.26 -1.78 | -0.32 -0.24 0.20 | 0.02 0.00 | 2.73 2.66", "O2 | 0.31 2.76 -1.04 | -0.01 0.03 0.02 | 0.01 0.00 | -1.36 -1.35", "O3 | -0.12 0.08 -2.30 | 0.05 -0.33 -0.28 | 0.07 0.00 | -1.31 -1.33", "Hf1 | -1.74 0.81 1.33 | 0.08 -0.03 -0.07 | 0.03 0.00 | 2.70 2.69", "Hf2 | 0.80 -1.61 0.86 | -0.07 0.09 0.00 | 0.02 0.00 | 2.71 2.69", "Hf3 | -1.42 -1.24 -1.39 | 0.03 0.02 0.00 | 0.01 0.00 | 2.71 2.68", "O4 | 2.23 -0.18 -0.38 | 0.05 -0.06 0.06 | 0.02 0.00 | -1.39 -1.39", "O5 | 0.74 1.98 -3.69 | -0.06 -0.02 0.11 | 0.00 0.00 | -1.36 -1.36", "O6 | 3.05 2.40 -2.75 | 0.05 0.02 -0.04 | 0.00 0.00 | -1.41 -1.41", "Hf4 | -2.13 -1.28 3.73 | 0.00 0.01 -0.01 | 0.02 0.00 | 2.76 2.76", "O7 | 2.60 -0.28 -3.00 | 0.00 -0.02 0.04 | 0.00 0.00 | -1.41 -1.41", "O8 | 2.63 2.34 -0.13 | -0.01 -0.02 0.04 | 0.00 0.00 | -1.41 -1.41", "O9 | 2.22 -2.78 2.51 | 0.01 0.01 0.00 | 0.00 0.00 | -1.41 -1.41", "O10 | 2.60 -2.83 -0.15 | 0.04 -0.03 -0.02 | 0.00 0.00 | -1.42 -1.41"]}, "curves_in_HSE06": {"columns": "x | Q in u½Å | the cell's energy in eV above its own minimum, of Zr_Hf–N_i(-2) | of Zr_Hf–N_i(-3). Brackets mark a point that the curve leaves out, as one charge's electrons are changing their state there or before it, and a dash one that wasn't obtained.", "points": ["-0.83 | -4.89 | 2.651 | 6.051", "-0.64 | -3.82 | 1.442 | 4.563", "-0.45 | -2.69 | 0.637 | 3.382", "-0.27 | -1.58 | 0.198 | 2.509", "0.00 | 0.00 | 0.000 | 1.591", "0.25 | 1.48 | 0.131 | 0.962", "0.50 | 2.97 | 0.466 | 0.481", "0.75 | 4.45 | 0.938 | 0.141", "1.00 | 5.93 | (1.453) | 0.000", "1.26 | 7.48 | (2.222) | 0.239", "1.40 | 8.30 | (2.856) | 0.645", "1.55 | 9.20 | – | 1.459", "1.69 | 10.01 | – | 2.669"]}, "host_crystal": {"primitive_cell_Å": ["5.1136 0.0000 -0.0068", "0.0000 5.1816 0.0000", "-0.8647 0.0000 5.2237"], "supercell_matrix": [[-1, 2, -1], [1, 2, 1], [2, -1, -1]], "nearest_image_Å": 12.4, "means_over_directions_in_r²SCAN": {"optical_permittivity": 4.55, "static_permittivity": 17.6, "mean_longitudinal_optical_phonon_meV": 83}, "masses_of_one_band_and_valley_in_HSE06": {"electron": {"density_of_states": 1.6, "harmonic_mean": 1.3}, "hole": {"density_of_states": 3.1, "harmonic_mean": 2.7}}}, "notes_on_the_results": {"notes_with_values_in_HSE06_unless_they_name_another_method": ["This Zr_Hf–N_i(-2) lies 0.04 eV above the lowest that was found at that charge. The level between the two charges' lowest states is at 3.02 eV from the valence band's edge.", "Zr_Hf–N_i(-2) is never the lowest charge (a negative U), by at least 0.75 eV: -1 and -3 are equal at 3.77 eV from the valence band's edge.", "The search for starts, in HSE06 or r²SCAN, met a state well under its own lowest Zr_Hf–N_i(-3), at this charge or another, in which the host had rearranged further or another defect had formed. That state wasn't taken as a start.", "In HSE06, DD-r²SCAN, HISS and r²SCAN the carrier changes its orbital on the defect between the minima. The curves keep to one orbital, so barriers beyond that change are less sure."]}, "run_times": ["HSE06 relaxation and search for lower electronic states in our DFT code, 3 runs (145 atoms): 33 to 46 s each on one H100.", "HSE06 in our DFT code: both charges' relaxations, the points of both curves, and the searches for lower electronic states (145 atoms): 308 s on one H100.", "HSE06 relaxation of the perfect supercell, and band edges in the primitive cell, in our DFT code (144 atoms): 19 s on one H200.", "HSE06 electron–phonon couplings with the band edges in our DFT code (145 atoms): 190 s on one H100.", "DD-r²SCAN in our DFT code: both charges' relaxations, the points of both curves, and the searches for lower electronic states (145 atoms): 341 s on one H100.", "DD-r²SCAN relaxation of the perfect supercell, and band edges in the primitive cell, in our DFT code (144 atoms): 17 s on one H200.", "HISS in our DFT code: both charges' relaxations, the points of both curves, and the searches for lower electronic states (145 atoms): 314 s on one H100.", "HISS relaxation of the perfect supercell, and band edges in the primitive cell, in our DFT code (144 atoms): 49 s on one H200.", "r²SCAN in our DFT code: both charges' relaxations, the points of both curves, and the searches for lower electronic states (145 atoms): 1,021 s on 32 vCPUs (Intel Xeon 6975P-C).", "r²SCAN relaxation of the perfect supercell, and band edges in the primitive cell, in our DFT code (144 atoms): 20 s on 32 vCPUs (AMD EPYC)."]}